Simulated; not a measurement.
{"formula": "C3H9AlCl3P", "space_group": "P2_1/m", "property": "relaxed structure and formation energy", "method": {"name": "r²SCAN+rVV10", "program": "dft", "known_error": "On molecular and organic crystals with hydrogen in our tests, none with a Hubbard U, it put 14 formation energies 0.1 eV per atom below their measured enthalpies, and made volumes 5% too small, on average. Its competing phases and elements may have used any of our builds. Put on one zero, their energies agreed within 0.13 meV per atom in nine of ten, but about one magnetic run in fifty ended in another state."}, "notes": ["A learned potential took the relaxation's first steps, and DFT finished it. No distortion of lower symmetry was looked for, except any that an order of spins or orbitals brings, so the crystal may be unstable against one.", "The hull is built from a list of measured and predicted phases of these elements, in the same method. Most of those were relaxed by a learned potential and then loosely by DFT, which in a few left the potential's cell as it was.", "The formation energy leaves out zero-point energy, which matters with so much hydrogen.", "The cohesive energy is relative to free atoms, and not to free molecules.", "The groups are judged by their atoms' distances, and leave out bonds to metals.", "A label such as C1 counts that element's sites, in the structure's order.", "Our list of phases has no other structure of this formula, so none was compared.", "In a crystal of molecules, the gap in r²SCAN+rVV10 was typically 35 to 45% narrower than by G₀W₀ in our tests."], "values": {"formation_energy_eV_per_atom": -0.629, "energy_above_hull_meV_per_atom": 0, "cohesive_energy_eV_per_atom": 3.89, "band_gap_eV": 5.96, "gap_is_direct": false, "least_direct_gap_eV": 6.32, "density_g_per_cm3": 1.56, "volume_Å3_per_atom": 13.09, "magnetic_order": "none", "covalent_groups_of_non_metals_per_formula_unit": {"C3H9P": 1}, "dimensions_of_bonding": 0, "is_polar": false, "nearest_neighbours_Å": {"C–H": 1.09, "C–P": 1.81, "Al–Cl": 2.14}, "neighbours": {"Al": "3 Cl at 2.14 Å and 1 P at 2.40 Å [AlCl₃P tetrahedron]", "C1 and C2": "3 H at 1.09 Å and 1 P at 1.81 Å", "P": "3 C at 1.81 Å and 1 Al at 2.40 Å", "H1, H2, H3, H4 and H5": "1 C at 1.09 Å", "Cl1 and Cl2": "1 Al at 2.14 Å"}, "lowest_mixture_of_other_formulas": [{"formula": "AlC2PH8Cl4", "space_group": "P2_1/c", "share_of_atoms": 0.706, "formation_energy_eV_per_atom": -0.752, "structure_is_from": "the Materials Project"}, {"formula": "CH4", "space_group": "I-43m", "share_of_atoms": 0.221, "formation_energy_eV_per_atom": -0.258, "structure_is_from": "the Materials Project"}, {"formula": "C", "share_of_atoms": 0.044}, {"formula": "AlP", "space_group": "F-43m", "share_of_atoms": 0.029, "formation_energy_eV_per_atom": -0.729, "structure_is_from": "the Materials Project"}], "energy_above_that_mixture_meV_per_atom": -20}, "structure": {"cell": {"a": 6.304, "b": 10.091, "c": 7.616, "beta": 113.31}, "sites": [["Al", "2e", 0.0873, 0.25, 0.0733], ["C", "2e", 0.7654, 0.25, 0.5761], ["C", "4f", 0.2011, 0.1072, 0.7021], ["P", "2e", 0.0599, 0.25, 0.7505], ["H", "2e", 0.7622, 0.25, 0.4318], ["H", "4f", 0.1201, 0.0167, 0.7237], ["H", "4f", 0.1905, 0.1114, 0.5555], ["H", "4f", 0.3236, 0.662, 0.405], ["H", "4f", 0.3819, 0.1066, 0.8013], ["Cl", "2e", 0.7485, 0.25, 0.0738], ["Cl", "4f", 0.2736, 0.0757, 0.2086]], "relaxed_in": "r²SCAN+rVV10", "before_relaxation": {"source": "a calculated one from the Materials Project", "space_group": "P2_1/m", "cell": {"a": 6.775, "b": 10.878, "c": 8.04, "beta": 113.6}, "sites": [["Al", "2e", 0.098, 0.25, 0.0751], ["C", "2e", 0.7951, 0.25, 0.5975], ["C", "4f", 0.2007, 0.1164, 0.7156], ["P", "2e", 0.0718, 0.25, 0.7643], ["H", "2e", 0.7921, 0.25, 0.4596], ["H", "4f", 0.1281, 0.0322, 0.7413], ["H", "4f", 0.181, 0.1187, 0.5731], ["H", "4f", 0.2883, 0.6678, 0.385], ["H", "4f", 0.3729, 0.1167, 0.8041], ["Cl", "2e", 0.7798, 0.25, 0.0733], ["Cl", "4f", 0.2707, 0.0876, 0.2074]]}}, "notes_on_the_results": {"notes": ["The strongest bonds, judged by their lengths, form separate AlC₃PH₉Cl₃ groups, and the shortest contact between those is H–H at 2.59 Å. Between atoms other than H it is C–Cl at 3.61 Å.", "The formation energy is relative to fcc Al, graphite, black P (measured enthalpies usually start from red P or else from white P, which lies higher), H₂ molecules and Cl₂ molecules.", "The relaxed crystal is itself among the listed phases, one from the Materials Project, and the Materials Project or the COD lists a sample in its space group.", "No moments survive from a start with parallel spins.", "The band gap is indirect, from a point near k = (0, 0.36, 0.5) to a point near k = (0.33, 0, 0). The least direct gap lies at a point near k = (0.43, 0, −0.27). Here k is in the reciprocal axes of the conventional cell."]}, "run_times": {"relaxation_and_ground_state": ["The learned potential PET-MAD, first guess at the structure, which DFT may not use (34 atoms): 17 s on 4 vCPUs (AMD EPYC).", "r²SCAN+rVV10 single point (34 atoms, 24 k-points, spin-polarised): 10 s on 16 vCPUs (AMD EPYC).", "r²SCAN+rVV10 relaxation, 2 runs (34 atoms): 14 s (108 k-points, 2 steps) and 21 s (24 k-points, 11 steps) on 16 vCPUs (AMD EPYC).", "r²SCAN+rVV10 single point with band energies, 3 runs (34 atoms, 24 k-points): from 5 s (bands at 11 k-points) to 13 s (bands at 65 k-points) on 16 vCPUs (AMD EPYC), summing to 27 s.", "Together these used 20 vCPU-minutes."]}}